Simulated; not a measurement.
{"formula": "SrIr4Bi12", "space_group": "Im-3", "property": "Mössbauer parameters", "of": {"nucleus": "193Ir"}, "method": {"name": "r²SCAN+rVV10", "program": "dft", "known_error": "These runs use's own PAW data, which differ from the ground state's."}, "notes": ["Spin–orbit coupling is left out, which can move the gradients at and beside Ir and Bi. In our tests it moved some heavy elements' by next to nothing, and Bi's in Bi₂Se₃ by over half."], "values": {"sites": {"Ir": {"isomer_shift_mm_per_s": -0.67, "quadrupole_splitting_mm_per_s": 0.12}}}, "structure": {"cell": {"a": 9.769}, "sites": [["Sr", "2a", 0, 0, 0], ["Ir", "8c", 0.25, 0.25, 0.25], ["Bi", "24g", 0, 0.1583, 0.3367]], "relaxed_in": "r²SCAN+rVV10", "starting_structure": "a calculated one from the Alexandria database"}, "ground_state": {"method": "r²SCAN+rVV10", "program": "dft", "energy_above_hull_meV_per_atom": 7, "magnetic_order": "none"}, "notes_on_the_results": {"notes": ["The parameters are for atoms at rest. Velocities are for the γ ray of 73 keV. The splitting has the sign of eQVzz, for the ground level's tabulated quadrupole moment Q of +751 mb (Stone, IAEA, INDC(NDS)-0833, 2021).", "At Ir, a coarser mesh of k-points changes the quadrupole splitting by 0.04 mm/s.", "So its gradient, in 10²¹ V/m², isn't given as a value: Vzz = +0.77 along ⟨111⟩ and η = 0.", "By Löwdin's projections in the DFT code, Ir's d orbitals hold 8.20 electrons, and dxy + dx²−y² − (dxz + dyz)/2 − dz² is −0.02, with z along the axis of Vzz. These counts move charge from anions to cations, so they compare only between sites with like neighbours, and to about 0.03 electron. A positive imbalance makes Vzz more positive, but uneven p orbitals, which aren't counted, often outweigh it.", "The isomer shift is against Ir metal, from the density at the nucleus by a straight line that is fitted to the measured shifts of 7 sites. So few sites make the known error itself unsure, and five of them are complex ions, which we calculated in salts of our own choice."]}, "run_times": {"this_property": ["r²SCAN+rVV10 single point with electric field gradients (17 atoms, 8×8×8 k-mesh): 59 s on 4 vCPUs (Intel Xeon).", "r²SCAN+rVV10 single point with electric field gradients on a coarser k-mesh as a check (17 atoms, 6×6×6 k-mesh): 55 s on 4 vCPUs (Intel Xeon).", "r²SCAN+rVV10 single point (17 atoms, 6×6×6 k-mesh): 13 s on 16 vCPUs (AMD EPYC).", "Together these used 11 vCPU-minutes."]}}